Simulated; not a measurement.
{"formula": "V4MoMn3", "space_group": "P4/mmm", "property": "Bader charges", "method": {"name": "r²SCAN, with Bader's analysis of the density", "program": "our DFT code", "known_error": "In our tests on over 100 crystals, our DFT code's and VASP's mean charges of an element differed by 0.01 e in the median, and by about 0.3 e at most, in perchlorates, where our DFT code's match a calculation with all the electrons."}, "notes": ["A Bader charge is not an oxidation state: in a salt it's usually smaller, and in an alloy it also counts how the atoms share the space.", "Our own script averages the atoms' charges, and gives any maximum of the density on a bond between two like atoms of a non-metal or metalloid to those atoms.", "Electrons between the atoms, as in an electride, count as an atom's unless the density has a maximum there.", "The remaining notes are on the crystal's structure and ground state.", "r²SCAN can give a metal moments that are too large, or that the real one lacks, and can choose the wrong order.", "r²SCAN's large moments on V made several metals' volumes over 5% too large in our tests."], "structure": {"cell": {"a": 3.01, "c": 11.96}, "sites": [["V", "2g", 0, 0, 0.1271], ["V", "2g", 0, 0, 0.3758], ["Mo", "1c", 0.5, 0.5, 0], ["Mn", "1d", 0.5, 0.5, 0.5], ["Mn", "2h", 0.5, 0.5, 0.2549]], "relaxed_in": "r²SCAN", "starting_structure": "a calculated one from the Alexandria database"}, "values": {"mean_charges_e": {"V": 0.6, "Mo": -0.73, "Mn": -0.56}, "mean_basin_volumes_Å3": {"V": 11.5, "Mo": 17.8, "Mn": 14.9}}, "ground_state": {"method": "r²SCAN", "program": "our DFT code", "energy_above_hull_meV_per_atom": 19, "magnetic_order": "antiferromagnetic"}, "run_times": {"this_property": ["Our DFT code, r²SCAN single point with Bader charges (16 atoms, 512 k-points, spin-polarised): 44 s on 16 vCPUs (AMD EPYC)."]}}